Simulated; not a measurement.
{"formula": "LaHfPd6", "space_group": "P4/mmm", "property": "plasma frequency and Fermi velocity", "method": {"name": "r²SCAN", "program": "The DFT code and BoltzTraP2 26.3.1", "known_error": "In our tests on 28 metals, its plasma frequencies missed the measured ones by 13% in the median and were mostly too high, most of all in the magnets Fe and FeSn, at 1.7 and 2.6 times the measured."}, "notes": ["BoltzTraP2 interpolated the bands from 160 irreducible k-points. The sums over the Fermi surface are at 300 K, without spin–orbit coupling. The plasma frequency is Drude's, unscreened. All electrons are taken to have one mean free path λ, which isn't calculated. Correlations that make electrons heavier are left out."], "structure": {"cell": {"a": 4.094, "c": 8.175}, "sites": [["La", "1a", 0, 0, 0], ["Hf", "1b", 0, 0, 0.5], ["Pd", "1c", 0.5, 0.5, 0], ["Pd", "1d", 0.5, 0.5, 0.5], ["Pd", "4i", 0, 0.5, 0.2681]], "relaxed_in": "r²SCAN", "starting_structure": "a calculated one from the Alexandria database"}, "values": {"plasma_frequency_eV": 3.66, "rms_fermi_velocity_1e5_m_per_s": 6.8, "resistivity_times_mean_free_path_1e-16_ohm_m2": 26.8, "lowest_plasma_frequency_eV": 3.41, "highest_plasma_frequency_eV": 3.77, "resistivity_times_mean_free_path_along_best_axis_1e-16_ohm_m2": 24.3, "resistivity_times_mean_free_path_along_worst_axis_1e-16_ohm_m2": 34.0}, "ground_state": {"method": "r²SCAN", "program": "dft", "energy_above_hull_meV_per_atom": 5, "magnetic_order": "none"}, "notes_on_the_results": {"notes": ["The plasma frequency is 3.77 eV in the ab plane and 3.41 along c, with a root mean square of 3.66. On their own k-mesh, these sums have 0.19 states per eV and atom at the Fermi level.", "The resistivity times λ is 24.3 × 10⁻¹⁶ Ω m² in the ab plane and 34.0 along c, with a harmonic mean of 26.8."]}, "run_times": {"this_property": ["r²SCAN single point with band energies, 2 runs (8 atoms, 384 k-points): 19 s (bands at 65 k-points) and 29 s (bands at 160 k-points) on 4 vCPUs (AMD EPYC).", "r²SCAN single point with band energies (8 atoms, 384 k-points, bands at 320 k-points): 15 s on 16 vCPUs (AMD EPYC).", "BoltzTraP2, band interpolation and Boltzmann transport, 2 runs (8 atoms, 2 bands): 9 s (160 irreducible k-points) and 12 s (65 irreducible k-points) on 4 vCPUs (AMD EPYC).", "Together these used 8.6 vCPU-minutes."]}}